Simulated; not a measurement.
{"formula": "ScPS4", "space_group": "P-1", "property": "electric field gradients and quadrupole couplings", "method": {"name": "r²SCAN+rVV10", "program": "dft", "known_error": "In our tests on 74 crystals, 83 quadrupole couplings of various elements lay typically 10% from the measured ones, and within 25% four times in five, though small ones can be far off."}, "notes": ["The gradients are for atoms at rest. Vzz is the tensor's principal value of largest size. A coupling is the size of eQVzz/h, for the isotope's tabulated quadrupole moment Q (Stone, IAEA, INDC(NDS)-0833, 2021). A site's number counts its element's sites in the structure's order.", "The remaining notes are on the crystal's structure and ground state.", "The gap in r²SCAN+rVV10 is typically 20 to 30% too narrow, by our tests."], "caution": "Some of these results are doubtful; see the notes after them.", "values": {"sites": {"Sc": {"Vzz_1e21_V_per_m2": 1.68, "asymmetry": 0.89, "Vzz_axis": "at 87° to its shortest bond (to S)", "isotope": "45Sc", "quadrupole_coupling_size_MHz": 8.96, "highest_NQR_line_MHz": 1.76}, "P": {"Vzz_1e21_V_per_m2": -1.64, "asymmetry": 0.14}, "S1": {"Vzz_1e21_V_per_m2": 16.0, "asymmetry": 0.13, "isotope": "33S", "quadrupole_coupling_size_MHz": 26.9, "highest_NQR_line_MHz": 13.5}, "S2": {"Vzz_1e21_V_per_m2": 16.7, "asymmetry": 0.14, "isotope": "33S", "quadrupole_coupling_size_MHz": 28.0, "highest_NQR_line_MHz": 14.0}, "S3": {"Vzz_1e21_V_per_m2": 16.3, "asymmetry": 0.2, "isotope": "33S", "quadrupole_coupling_size_MHz": 27.3, "highest_NQR_line_MHz": 13.7}, "S4": {"Vzz_1e21_V_per_m2": 17.2, "asymmetry": 0.13, "isotope": "33S", "quadrupole_coupling_size_MHz": 28.8, "highest_NQR_line_MHz": 14.5}}}, "structure": {"cell": {"a": 6.199, "b": 6.452, "c": 6.679, "alpha": 85.72, "beta": 88.61, "gamma": 81.59}, "sites": [["Sc", "2i", 0.2056, 0.1967, 0.0648], ["P", "2i", 0.3095, 0.7653, 0.8086], ["S", "2i", 0.0835, 0.0285, 0.7451], ["S", "2i", 0.1161, 0.5366, 0.7827], ["S", "2i", 0.4031, 0.7817, 0.0998], ["S", "2i", 0.423, 0.2612, 0.3677]], "relaxed_in": "r²SCAN+rVV10", "starting_structure": "a calculated one from the Materials Project"}, "ground_state": {"method": "r²SCAN+rVV10", "program": "dft", "energy_above_hull_meV_per_atom": 0, "magnetic_order": "none"}, "notes_on_the_results": {"notes": ["Where the asymmetry is near 1, Vzz's sign and axis say little."]}, "run_times": {"this_property": ["r²SCAN+rVV10 single point with electric field gradients (12 atoms, 150 k-points): 9 s on 16 vCPUs (AMD EPYC)."]}}